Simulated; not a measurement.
{"formula": "V3Ru3Ir2", "space_group": "Pmmm", "property": "electric field gradients and quadrupole couplings", "method": {"name": "r²SCAN", "program": "dft", "known_error": "These runs use the DFT code's usual PAW data, as the ground state did."}, "notes": ["The gradients are for atoms at rest. Vzz is the tensor's principal value of largest size. A coupling is the size of eQVzz/h, for the isotope's tabulated quadrupole moment Q (Stone, IAEA, INDC(NDS)-0833, 2021). A site's number counts its element's sites in the structure's order.", "Spin–orbit coupling is left out, which can move the gradients at and beside Ir. In our tests it moved some heavy elements' by next to nothing, and Bi's in Bi₂Se₃ by over half.", "The gradients are those of the magnetic state, whose order, uneven filling of the orbitals or slight distortion can give a site a gradient or an asymmetry that the structure's symmetry forbids. Where it makes a site's atoms differ, the largest is given. An NQR line leaves out the hyperfine field of that order, which would split it."], "caution": "Some of these results are doubtful; see the notes after them.", "values": {"sites": {"V1": {"Vzz_1e21_V_per_m2": -1.98, "asymmetry": 0.57, "isotope": "51V", "quadrupole_coupling_size_MHz": 2.49, "highest_NQR_line_MHz": 0.515}, "V2": {"Vzz_1e21_V_per_m2": 0.18, "asymmetry": 0.82, "isotope": "51V", "quadrupole_coupling_size_MHz": 0.225, "highest_NQR_line_MHz": 0.045}, "Ru1": {"Vzz_1e21_V_per_m2": -1.96, "asymmetry": 0.15, "isotope": "101Ru", "quadrupole_coupling_size_MHz": 21.8, "highest_NQR_line_MHz": 6.5}, "Ru2": {"Vzz_1e21_V_per_m2": 7.55, "asymmetry": 0.42, "isotope": "101Ru", "quadrupole_coupling_size_MHz": 84.0, "highest_NQR_line_MHz": 24.4}, "Ru3": {"Vzz_1e21_V_per_m2": -2.4, "asymmetry": 0.45, "isotope": "101Ru", "quadrupole_coupling_size_MHz": 26.6, "highest_NQR_line_MHz": 7.7}, "Ir": {"Vzz_1e21_V_per_m2": -6.05, "asymmetry": 0.68, "Vzz_axis": "along c", "isotope": "191Ir", "quadrupole_coupling_size_MHz": 119, "highest_NQR_line_MHz": 64.1}}}, "structure": {"cell": {"a": 3.656, "b": 3.814, "c": 7.817}, "sites": [["V", "1a", 0, 0, 0], ["V", "2r", 0, 0.5, 0.2656], ["Ru", "1c", 0, 0, 0.5], ["Ru", "1f", 0.5, 0.5, 0], ["Ru", "1h", 0.5, 0.5, 0.5], ["Ir", "2s", 0.5, 0, 0.2503]], "relaxed_in": "r²SCAN", "starting_structure": "a calculated one from the Alexandria database"}, "ground_state": {"method": "r²SCAN", "program": "dft", "energy_above_hull_meV_per_atom": 76, "magnetic_order": "antiferromagnetic", "kind_of_order_is_decided_in_this_method": false}, "notes_on_the_results": {"notes": ["By Löwdin's projections in the DFT code, Ir's d orbitals hold 7.90 electrons, and dxy + dx²−y² − (dxz + dyz)/2 − dz² is +0.03, with z along the axis of Vzz. These counts move charge from anions to cations, so they compare only between sites with like neighbours, and to about 0.03 electron. A positive imbalance makes Vzz more positive, but uneven p orbitals, which aren't counted, often outweigh it.", "The gradient at Ir is less sure than the known error says.", "At V1, V2, Ru1, Ru2 and Ru3, a coarser mesh of k-points may change the gradient by up to a quarter, or by 0.04 × 10²¹ V/m² where it is small.", "Where the asymmetry is near 1, Vzz's sign and axis say little.", "The remaining notes are on the crystal's structure and ground state.", "The magnetic order is undecided, since the lowest states are too close to rank with confidence. DFT often gives a metal weak moments that the real one lacks, so this one's may not be real."]}, "run_times": {"this_property": ["r²SCAN single point with electric field gradients (16 atoms, 864 k-points, spin-polarised): 3.8 min on 16 vCPUs (Intel Xeon).", "r²SCAN single point with electric field gradients on a coarser k-mesh as a check (16 atoms, 392 k-points, spin-polarised): 1.7 min on 16 vCPUs (Intel Xeon).", "r²SCAN single point (16 atoms, 400 k-points, spin-polarised): 50 s on 16 vCPUs (Intel Xeon).", "Together these used 1.7 vCPU-hours."]}}